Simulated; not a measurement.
{"formula": "CrSnO4", "space_group": "C2/m", "property": "effective masses", "method": {"name": "r²SCAN+U without spin–orbit coupling or phonons, as the bare bands' conductivity masses, averaged over each edge's carriers at 300 K", "program": "The DFT code and BoltzTraP2 26.3.1", "known_error": "We have no test on magnets, whose masses depend strongly on the functional and the U."}, "notes": ["A carrier's mass is the harmonic mean over directions.", "The distance to the next band is the least at one k-point, among the states within 0.1 eV of the edge.", "A density-of-states mass is that of one band with both spins which would hold as many carriers.", "The moments are held in their order, which a real crystal may have lost at 300 K. Another order, even of nearly the same energy, can halve or double a heavy mass.", "These masses can depend strongly on the U, and with the same U two codes differed by a quarter in one of our tests. Real carriers in such a crystal may hop as small polarons, which are left out.", "Coordinates of k are in the reciprocal axes of the conventional cell.", "The remaining notes are on the crystal's structure and ground state.", "r²SCAN+U can choose the wrong magnetic order, or give one to a crystal that really has none.", "With a U, an order of the d orbitals can distort a crystal far more than it really does."], "caution": "Some of these results are doubtful; see the notes after them.", "values": {"electron_mass_mₑ": 1.5, "electron_masses_by_direction_mₑ": {"at 31° from [101]": 0.61, "along b": 3.8, "at 9° from [10−1]": 5.8}, "electron_density_of_states_mass_mₑ": 2.3, "effective_density_of_conduction_states_at_300_K_per_cm3": 8.5e+19, "conduction_bottom_at": "near k = (0.52, 0, −0.28)", "distance_to_the_next_conduction_band_of_its_spin_eV": 2.16, "distance_to_the_conduction_bottom_of_the_other_spin_eV": 2.06, "hole_mass_mₑ": 1.4, "hole_masses_by_direction_mₑ": {"at 27° from the normal to the ab plane": 0.79, "along b": 2.1, "at 2° from [10−1]": 2.5}, "hole_density_of_states_mass_mₑ": 1.5, "effective_density_of_valence_states_at_300_K_per_cm3": 4.5e+19, "valence_top_at": "near k = (0.5, 0, −0.31)", "distance_to_the_next_valence_band_of_its_spin_eV": 0.64, "distance_to_the_valence_top_of_the_other_spin_eV": 0.48}, "structure": {"cell": {"a": 6.552, "b": 6.492, "c": 3.063, "beta": 91.56}, "sites": [["Cr", "2a", 0, 0, 0], ["Sn", "2d", 0, 0.5, 0.5], ["O", "4g", 0, 0.2942, 0], ["O", "4i", 0.1825, 0, 0.4882]], "relaxed_in": "r²SCAN+U (U = 1 eV on Cr)", "starting_structure": "a calculated one, made by putting other elements into a structure from the Materials Project or the Crystallography Open Database and relaxing it with the learned potential PET-OMat"}, "ground_state": {"method": "r²SCAN+U", "program": "dft", "energy_above_hull_meV_per_atom": 80, "magnetic_order": "ferromagnetic"}, "notes_on_the_results": {"notes": ["The gap of these bands, 0.33 eV, is well under HSE06's, 1.91, but HSE06 can overstate the gaps of such compounds, so either may be the nearer.", "The real crystal may be a metal, without these band edges.", "The remaining notes are on the crystal's structure and ground state.", "The crystal's relaxation began in space group Cmmm with 6 atoms in the primitive cell, and didn't keep that symmetry.", "Another structure of this formula, one from Alexandria in space group P2_1/c, lies 11 meV per atom below the crystal.", "In our tests on oxides of tetravalent or pentavalent Cr, so narrow a gap in r²SCAN with a U was typically a quarter of HSE06's. So it may be several times too narrow, though the only one that we could set against measurement was too wide."]}, "run_times": {"this_property": ["r²SCAN+U single point with band energies, 5 runs (6 atoms, 576 k-points, spin-polarised): from 9 s (bands at 226 k-points) to 13 s (bands at 278 k-points) on 16 vCPUs (AMD EPYC), summing to 55 s.", "r²SCAN+U single point with band energies (6 atoms, 576 k-points, bands at 2 k-points, spin-polarised): 13 s on 4 vCPUs (AMD EPYC).", "BoltzTraP2, band interpolation and Boltzmann transport (6 atoms, 4 bands, 740 irreducible k-points): 20 s on 4 vCPUs (AMD EPYC).", "Together these used 17 vCPU-minutes."]}}